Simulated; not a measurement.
{"formula": "HfRh4Zn2Al", "space_group": "P4/mmm", "property": "phonon-limited electrical resistivity", "method": {"name": "Harmonic phonons and their coupling to the electrons by linear response in PBEsol, with spin–orbit coupling, and then the Boltzmann equation, whose result our own script scales to the converged plasma energy", "program": "dft", "known_error": "In our tests on 16 heavy metals it gave 0.6 to 1.3 times the measured resistivities, and typically 0.85 times."}, "notes": ["The mesh of phonons stands for a supercell 12 Å wide. The electrons' smearing of 0.4 eV, with which the phonons were calculated, can hide a weak charge-density wave. For the sums over the Fermi surface, the phonons and their coupling were interpolated onto a much denser mesh.", "The resistivity that is given without an axis is the inverse of the conductivity's mean over directions, the mean free path is a mean too, and the plasma energy a root mean square.", "The mean free path isn't scaled to the converged plasma energy, and its convergence with the mesh for the Fermi surface wasn't checked. With an eighth of the points on the mesh for the Fermi surface, the resistivity comes out within 1%, and the wire's differs by under 1%. The full mesh's density of states is within 3% of the converged one. The phonons' own mesh wasn't refined. At q = (0.5, 0, 0), q = (0.5, 0, 0.5), q = (0.5, 0.5, 0) and q = (0.5, 0.5, 0.5) in the reciprocal axes of the cell that is given, where a distortion would double the primitive cell, the phonons are merely interpolated, so an instability there could be missed.", "In our tests on 19 superconductors, which were without spin–orbit coupling, λ in PBEsol missed the value inferred from experiment by a factor of 1.4 on average.", "It's in PBEsol since we don't run r²SCAN's linear response with spin–orbit coupling."], "caution": "Some of these results are doubtful; see the notes after them.", "structure": {"cell": {"a": 4.291, "c": 6.147}, "sites": [["Hf", "1a", 0, 0, 0], ["Rh", "4i", 0, 0.5, 0.2623], ["Zn", "1b", 0, 0, 0.5], ["Zn", "1c", 0.5, 0.5, 0], ["Al", "1d", 0.5, 0.5, 0.5]], "relaxed_in": "r²SCAN", "starting_structure": "a calculated one from the Open Quantum Materials Database"}, "values": {"resistivity_300K_microohm_cm": 8.4, "resistivity_by_axis_300K_microohm_cm": {"a": 8.9, "c": 7.6}, "resistivity_rise_300K_percent_per_K": 0.37, "resistivity_77K_microohm_cm": 1.3, "resistivity_of_8nm_wire_along_best_of_three_axes_300K_microohm_cm": 19, "current_weighted_mean_free_path_300K_nm": 28, "drude_lifetime_300K_fs": 39, "electronic_thermal_conductivity_by_wiedemann_franz_300K_W_per_m_K": 87, "plasma_energy_eV": 3.9, "plasma_energy_by_axis_eV": {"a": 3.8, "c": 4.0}, "root_mean_square_fermi_speed_1e6_m_per_s": 0.57, "states_of_both_spins_at_fermi_level_per_eV_per_atom": 0.24, "electron_phonon_coupling_lambda": 0.11, "transport_electron_phonon_coupling": 0.12, "phonon_energy_below_which_half_of_the_transport_coupling_lies_meV": 17, "phonon_energy_below_which_half_of_the_resistivity_at_77K_lies_meV": 15}, "ground_state": {"method": "r²SCAN", "program": "dft", "energy_above_hull_meV_per_atom": 0, "magnetic_order": "none"}, "notes_on_the_results": {"notes": ["The values aren't for the structure given, but for the one to which it relaxes again in PBEsol without spin–orbit coupling, where its volume is 1.2% smaller.", "In μΩ cm, the resistivity is 1207 times the transport coupling, λ_tr, over the square of the plasma energy in eV, times 0.95 for how fully 300 K excites the phonons, and times 0.94 for the rest: the current favours the states that scatter least, and the bands change within kT of the Fermi level. The rise with temperature and the value at 77 K are by Ziman's formula, which at 77 K lay 10 to 80% above the full Boltzmann equation in our tests.", "The wire is a square one along c, the best of three directions at right angles, whose walls scatter every electron diffusely. Wires in other directions may differ: in our two tests on cubic metals, they gave up to 7% more in NiAl, and about twice as much in ReO₃."]}, "run_times": {"this_property": ["PBEsol single point, 2 runs (8 atoms): 6 s (96 k-points) and 13 s (768 k-points) on 4 vCPUs (Intel Xeon).", "PBEsol relaxation (8 atoms, 360 k-points, 5 steps): 16 s on 4 vCPUs (Intel Xeon).", "PBEsol+SOC DFPT electron–phonon coupling with its ground state, Boltzmann resistivity and Eliashberg equations (8 atoms, 486 k-points, 18-point q-mesh, 9,216-point fine k- and q-mesh): 41 min on 60 vCPUs (Intel Xeon).", "Together these used 41 vCPU-hours."]}}